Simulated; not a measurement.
{"material": "amorphous Al₀.₇Hf₀.₃O₁N₀.₄₃ on 4H-SiC", "family": "amorphous insulators on GaN and silicon carbide", "design": {"channel": "4H-SiC", "host": "Al", "guest": "Hf", "share": 0.3, "nitrogen": 0.3}, "what": "one cell of amorphous Al₀.₇Hf₀.₃O₁N₀.₄₃", "formula": "Al35Hf15N21O51", "method": "Quenched from the melt with the learned potential PET-MAD, which also gave the vibrations, and relaxed with its cell in r²SCAN (our DFT code). The gap with vibrations is from one snapshot, so its difference from the gap at rest is noisy. A gap is at Γ. It passes over one filled level for every 20 anions, and up to as many empty ones that are spread over fewer than ten atoms. Our DFT code is version 0.2.0, and VASP is version 6.6.1, in our patched build r10. PET-MAD gives forces in two ways, as the gradient of its energy and by a quicker direct prediction, which needn't agree with it. This cell was quenched with the gradient, and the glasses in the method's own check against measurements with the direct forces. The optical permittivity is from r²SCAN in VASP.", "check_against_measurements": {"summary": "Barriers for holes were compared with 18 photoemission values from three groups, mostly of simple oxides on GaN. A change of insulator within one group's values was 0.63 eV off, against 1.03 eV for predicting no change, but among the metal oxides alone it was hardly better than predicting no change. Barriers for electrons failed the same check (1.6 eV off, no better than no change), and oxynitrides, the interface's own dipole and the other properties are unchecked.", "properties": {"barrier for holes": {"bar": "missed, with an error in a change of 0.63 eV, where 0.5 was allowed and predicting no change gives 1.03", "least_change_taken_as_resolved": "0.65 eV"}}, "failed": {"barrier for electrons": "an error in a change of 1.63 eV, against a bar of 0.50 and 1.60 for predicting no change"}}, "known_limit": "Against 12 measured cases on GaN and SiC, ten of this method's conduction edges were within about 0.8 eV, as often high as low. MgO's was about 3 eV too low, and that of an oxide of Al and Ti 1.5 eV too high. So a change in the barrier for electrons between insulators was no better than predicting none.", "caveats": ["By our own rule, a cell is partly crystallised if its cations' strongest Bragg peak is over half a perfect crystal's. Glassy ones have 0.15 to 0.4 of it, and some lie between.", "The hybrid's gaps of these glasses can miss those of real films by about 2 eV either way. Silica's is 9.9 eV against a measured 8.9 (Afanas'ev and Stesmans, 2000), and MgO's barriers on GaN are 2.3 eV for holes and 0.1 for electrons, against a measured 1.2 and 2.8 (Supardan and colleagues, 2019)."], "quench_ps": 14.1, "partly_crystallised": false, "density_g_cm3": 5.596, "optical_permittivity_zz": 3.867, "gap_ev": {"r2scan": 3.664, "hse06": 4.514, "dielectric_dependent_pbe0": 5.33, "dielectric_dependent_pbe0_with_vibrations": 5.233}, "cations": {"Al": {"anions_around": 4.486, "median_bond_angstrom": 1.851}, "Hf": {"anions_around": 6.0, "median_bond_angstrom": 2.124}}, "largest_force_left_ev_angstrom": 0.03, "structure_from_learned_potential": {"lattice_angstrom": [[11.219, 0.0, 0.0], [0.0, 11.219, 0.0], [0.0, 0.0, 11.219]], "sites_fractional": [["Hf", 0.9677, 0.5131, 0.2143], ["O", 0.879, 0.9707, 0.5536], ["N", 0.0732, 0.4553, 0.6329], ["O", 0.3429, 0.8601, 0.6195], ["N", 0.1257, 0.4415, 0.1478], ["O", 0.2648, 0.4936, 0.9143], ["O", 0.052, 0.7443, 0.7295], ["Hf", 0.3216, 0.7879, 0.0517], ["N", 0.9142, 0.174, 0.8943], ["O", 0.7573, 0.1309, 0.7135], ["O", 0.3301, 0.4106, 0.5546], ["N", 0.4497, 0.9226, 0.9553], ["N", 0.7926, 0.5876, 0.8438], ["N", 0.5012, 0.99, 0.7147], ["Al", 0.5079, 0.8959, 0.5803], ["O", 0.1226, 0.9151, 0.6106], ["Al", 0.526, 0.0418, 0.3755], ["Al", 0.3018, 0.5691, 0.5147], ["Hf", 0.2664, 0.516, 0.2479], ["Hf", 0.9667, 0.5748, 0.726], ["O", 0.2818, 0.3099, 0.2874], ["Al", 0.2727, 0.1986, 0.4311], ["Hf", 0.3916, 0.6121, 0.8202], ["Al", 0.2215, 0.9824, 0.249], ["Al", 0.6502, 0.1713, 0.6044], ["Hf", 0.7944, 0.7331, 0.466], ["Al", 0.4229, 0.1396, 0.6941], ["O", 0.4557, 0.9062, 0.4232], ["N", 0.4533, 0.1728, 0.8743], ["Al", 0.2017, 0.35, 0.6196], ["Al", 0.5435, 0.0292, 0.8637], ["Al", 0.0998, 0.7451, 0.8865], ["O", 0.8661, 0.4104, 0.0889], ["O", 0.6232, 0.5158, 0.6964], ["Hf", 0.7466, 0.3871, 0.41], ["Hf", 0.8365, 0.9371, 0.9243], ["Al", 0.9701, 0.0675, 0.1887], ["N", 0.0349, 0.5905, 0.904], ["O", 0.7034, 0.8169, 0.8821], ["O", 0.4247, 0.4181, 0.7937], ["Al", 0.65, 0.175, 0.1727], ["N", 0.3446, 0.8854, 0.1997], ["Al", 0.1263, 0.4843, 0.9859], ["N", 0.869, 0.9562, 0.1083], ["Hf", 0.0088, 0.291, 0.7774], ["O", 0.6864, 0.0462, 0.9221], ["Al", 0.8845, 0.6354, 0.9675], ["N", 0.9239, 0.4313, 0.3677], ["O", 0.7984, 0.8713, 0.3397], ["N", 0.5512, 0.4285, 0.4479], ["Al", 0.7318, 0.9186, 0.1977], ["Al", 0.484, 0.4172, 0.6213], ["O", 0.836, 0.7357, 0.651], ["Al", 0.9392, 0.2759, 0.0264], ["Al", 0.8948, 0.0642, 0.6842], ["N", 0.2667, 0.7522, 0.8255], ["O", 0.0317, 0.2025, 0.1315], ["O", 0.6904, 0.3177, 0.8393], ["O", 0.6174, 0.0386, 0.5111], ["Al", 0.507, 0.5235, 0.0673], ["O", 0.5595, 0.3939, 0.995], ["O", 0.9412, 0.7886, 0.9512], ["Al", 0.2435, 0.9642, 0.5142], ["Al", 0.3614, 0.7999, 0.34], ["O", 0.1417, 0.8137, 0.0268], ["O", 0.05, 0.3545, 0.9395], ["O", 0.5135, 0.7463, 0.7854], ["O", 0.4295, 0.4627, 0.1904], ["Al", 0.1139, 0.7086, 0.4199], ["Al", 0.756, 0.1843, 0.8846], ["O", 0.2185, 0.0584, 0.3845], ["O", 0.8753, 0.4037, 0.721], ["O", 0.2168, 0.835, 0.3999], ["O", 0.9237, 0.9372, 0.7689], ["O", 0.4284, 0.5896, 0.6189], ["Hf", 0.3761, 0.1086, 0.0364], ["O", 0.164, 0.5318, 0.4038], ["O", 0.2696, 0.6452, 0.1379], ["Al", 0.5338, 0.3139, 0.8511], ["O", 0.901, 0.1239, 0.3133], ["Al", 0.2955, 0.3402, 0.8738], ["O", 0.9761, 0.7501, 0.4881], ["O", 0.4938, 0.181, 0.1426], ["Hf", 0.6805, 0.6952, 0.7392], ["O", 0.7548, 0.5613, 0.4905], ["O", 0.2542, 0.0122, 0.8163], ["O", 0.6623, 0.6821, 0.3291], ["Hf", 0.9971, 0.8061, 0.139], ["N", 0.4652, 0.6603, 0.9903], ["Al", 0.3677, 0.9004, 0.7925], ["O", 0.6534, 0.5408, 0.1241], ["N", 0.2011, 0.2706, 0.7614], ["Al", 0.9703, 0.8486, 0.6298], ["N", 0.6628, 0.3239, 0.2515], ["Al", 0.2049, 0.7842, 0.6689], ["O", 0.619, 0.7686, 0.5594], ["O", 0.0523, 0.6835, 0.2692], ["N", 0.8676, 0.658, 0.1319], ["O", 0.6514, 0.8068, 0.1147], ["N", 0.6537, 0.0434, 0.2685], ["O", 0.1957, 0.673, 0.5616], ["O", 0.0291, 0.1412, 0.6732], ["O", 0.0698, 0.9496, 0.2239], ["Al", 0.7104, 0.6717, 0.1792], ["Al", 0.7399, 0.4492, 0.7787], ["Al", 0.055, 0.4216, 0.4657], ["Al", 0.1863, 0.2659, 0.1509], ["O", 0.7383, 0.2281, 0.0514], ["Al", 0.7026, 0.3873, 0.0951], ["O", 0.7513, 0.2266, 0.4911], ["N", 0.3854, 0.6391, 0.38], ["Hf", 0.5495, 0.6099, 0.4572], ["O", 0.2386, 0.1076, 0.1531], ["O", 0.1448, 0.2892, 0.481], ["Hf", 0.7908, 0.0481, 0.4143], ["Hf", 0.483, 0.329, 0.3031], ["Al", 0.5657, 0.7955, 0.9671], ["O", 0.4394, 0.1732, 0.3878], ["N", 0.2956, 0.115, 0.5873], ["Al", 0.1851, 0.1068, 0.7115], ["N", 0.5298, 0.2615, 0.6583], ["O", 0.2806, 0.2711, 0.0163]]}, "structure_after_r2scan": {"lattice_angstrom": [[11.341, -0.045, -0.148], [-0.045, 11.078, -0.082], [-0.148, -0.082, 11.179]], "sites_fractional": [["Hf", 0.97, 0.5125, 0.2124], ["O", 0.8775, 0.9714, 0.5572], ["N", 0.0719, 0.4496, 0.6345], ["O", 0.3399, 0.861, 0.6224], ["N", 0.1254, 0.4394, 0.1475], ["O", 0.2648, 0.4941, 0.9119], ["O", 0.0533, 0.7461, 0.7303], ["Hf", 0.3223, 0.7849, 0.0513], ["N", 0.9129, 0.1691, 0.8927], ["O", 0.7559, 0.1329, 0.7132], ["O", 0.3288, 0.4077, 0.5546], ["N", 0.4511, 0.925, 0.9556], ["N", 0.7988, 0.5884, 0.8361], ["N", 0.4992, 0.9918, 0.7158], ["Al", 0.5089, 0.898, 0.5809], ["O", 0.1229, 0.919, 0.613], ["Al", 0.5257, 0.0391, 0.3742], ["Al", 0.3011, 0.568, 0.5152], ["Hf", 0.2697, 0.5151, 0.2487], ["Hf", 0.9662, 0.5752, 0.7237], ["O", 0.2846, 0.31, 0.2867], ["Al", 0.2756, 0.2005, 0.4309], ["Hf", 0.3911, 0.6113, 0.8199], ["Al", 0.2225, 0.9846, 0.2441], ["Al", 0.6491, 0.1733, 0.6042], ["Hf", 0.7949, 0.7335, 0.4676], ["Al", 0.4234, 0.1419, 0.6938], ["O", 0.454, 0.9044, 0.4253], ["N", 0.4501, 0.1773, 0.8719], ["Al", 0.2019, 0.345, 0.6178], ["Al", 0.5421, 0.0328, 0.8657], ["Al", 0.1004, 0.7471, 0.8881], ["O", 0.8665, 0.4075, 0.0846], ["O", 0.6225, 0.5143, 0.6944], ["Hf", 0.7458, 0.3901, 0.4093], ["Hf", 0.838, 0.9406, 0.9264], ["Al", 0.9688, 0.0699, 0.1959], ["N", 0.0357, 0.5907, 0.9039], ["O", 0.7062, 0.8144, 0.8861], ["O", 0.4242, 0.4207, 0.7925], ["Al", 0.6471, 0.174, 0.1708], ["N", 0.3425, 0.8838, 0.2015], ["Al", 0.1299, 0.4847, 0.9856], ["N", 0.8675, 0.9582, 0.1123], ["Hf", 0.0128, 0.2942, 0.7733], ["O", 0.6865, 0.0451, 0.9178], ["Al", 0.8864, 0.6364, 0.9653], ["N", 0.9216, 0.4349, 0.3653], ["O", 0.7964, 0.8709, 0.3408], ["N", 0.5509, 0.4276, 0.4471], ["Al", 0.7321, 0.9196, 0.1981], ["Al", 0.4852, 0.4197, 0.6198], ["O", 0.8351, 0.7413, 0.6514], ["Al", 0.9435, 0.2742, 0.0239], ["Al", 0.8929, 0.0667, 0.6928], ["N", 0.2673, 0.7534, 0.8287], ["O", 0.0312, 0.2022, 0.1346], ["O", 0.6929, 0.3224, 0.8436], ["O", 0.6168, 0.0368, 0.5125], ["Al", 0.5076, 0.5207, 0.0675], ["O", 0.5565, 0.3899, 0.9942], ["O", 0.9436, 0.7916, 0.952], ["Al", 0.2423, 0.9644, 0.5144], ["Al", 0.3556, 0.7997, 0.3419], ["O", 0.1437, 0.8157, 0.0295], ["O", 0.0504, 0.3531, 0.9389], ["O", 0.5168, 0.7431, 0.7913], ["O", 0.43, 0.4626, 0.1892], ["Al", 0.1126, 0.7057, 0.4223], ["Al", 0.7558, 0.1854, 0.884], ["O", 0.2238, 0.0574, 0.3824], ["O", 0.875, 0.401, 0.7149], ["O", 0.2153, 0.832, 0.404], ["O", 0.925, 0.9371, 0.7722], ["O", 0.4298, 0.5902, 0.617], ["Hf", 0.3716, 0.108, 0.0292], ["O", 0.1626, 0.5301, 0.4028], ["O", 0.2684, 0.6402, 0.1329], ["Al", 0.5362, 0.3165, 0.8458], ["O", 0.9024, 0.1244, 0.3214], ["Al", 0.3007, 0.3395, 0.8739], ["O", 0.9762, 0.7467, 0.4904], ["O", 0.4916, 0.177, 0.1413], ["Hf", 0.6814, 0.6969, 0.7384], ["O", 0.7547, 0.5613, 0.4964], ["O", 0.2547, 0.0143, 0.8218], ["O", 0.6628, 0.6754, 0.3285], ["Hf", 0.9991, 0.8075, 0.1393], ["N", 0.4646, 0.6593, 0.9918], ["Al", 0.3671, 0.9026, 0.7933], ["O", 0.6559, 0.5394, 0.1195], ["N", 0.2004, 0.2708, 0.7619], ["Al", 0.9701, 0.8514, 0.6322], ["N", 0.6619, 0.3257, 0.2499], ["Al", 0.2035, 0.7853, 0.6711], ["O", 0.6173, 0.7696, 0.5619], ["O", 0.0545, 0.6844, 0.2683], ["N", 0.8678, 0.6593, 0.1305], ["O", 0.6502, 0.8059, 0.1155], ["N", 0.6529, 0.0439, 0.2702], ["O", 0.195, 0.6695, 0.5655], ["O", 0.028, 0.1399, 0.674], ["O", 0.0705, 0.9531, 0.2263], ["Al", 0.7126, 0.6715, 0.1782], ["Al", 0.7425, 0.4479, 0.7719], ["Al", 0.054, 0.4193, 0.4639], ["Al", 0.1863, 0.2658, 0.1482], ["O", 0.7337, 0.2244, 0.051], ["Al", 0.7033, 0.3849, 0.091], ["O", 0.7477, 0.23, 0.4922], ["N", 0.381, 0.6374, 0.38], ["Hf", 0.5476, 0.6111, 0.4555], ["O", 0.2383, 0.1069, 0.1464], ["O", 0.1446, 0.2875, 0.4757], ["Hf", 0.7901, 0.0509, 0.4183], ["Hf", 0.4839, 0.3261, 0.2992], ["Al", 0.5652, 0.7943, 0.9636], ["O", 0.4407, 0.1721, 0.3889], ["N", 0.2935, 0.1178, 0.5893], ["Al", 0.1839, 0.1041, 0.712], ["N", 0.5317, 0.2639, 0.6615], ["O", 0.2795, 0.2731, 0.0157]]}, "run_times": ["r²SCAN and HSE06 on the channel's crystal in our DFT code (8 atoms): 8 s on 16 vCPUs (Intel Xeon).", "melt and quench of the insulator on the channel with PET-MAD, 10 runs (293 atoms): 1,330 to 4,044 s each on 16 vCPUs (AMD EPYC).", "r²SCAN relaxation of the stack in our DFT code, 10 runs (389 atoms): 214 to 770 s each on 16 vCPUs (AMD EPYC, Intel Xeon).", "melt, quench and vibrations of the glass with PET-MAD, on its energy's gradient, 6 runs (122 atoms): 3,407 to 4,444 s each on 4 vCPUs (AMD EPYC).", "r²SCAN relaxation of the glass in our DFT code, 6 runs (122 atoms): 259 to 600 s each on 16 vCPUs (AMD EPYC, Intel Xeon).", "levels of the glass in our DFT code, once with HSE06 and twice with dielectric-dependent PBE0, 6 runs (122 atoms): 296 to 599 s each on 16 vCPUs (AMD EPYC, Intel Xeon)."]}